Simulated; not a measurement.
{"formula": "In0.233Y0.767Te", "space_group": "Fm-3m", "property": "random alloy", "of": {"alloy": "In1-xYxTe", "x": 0.767}, "method": {"name": "r²SCAN+rVV10 on a special quasirandom cell of 60 atoms, at 0 K and without the entropy of mixing", "program": "The DFT code, and icet 4.0 for the arrangement", "known_error": "We have no test on such alloys, and in our tests on eight alloys of two metals, the mixing energy missed the measured or fitted one by 17 meV per atom on average, and by 48 in Cu–Au."}, "notes": ["Neither end member was found to have moments, and the cell was calculated without spin.", "The distances are means over each shared site's 6 nearest atoms.", "The formation energy is relative to fcc In, hcp Y (ferromagnetic in r²SCAN+rVV10, unlike the real metal; the moments lower that metal by about 40 meV per Y atom) and trigonal Te."], "caution": "Some of these results are doubtful; see the notes after them.", "structure": {"cell": {"a": 6.234}, "sites": [[{"In": 0.233, "Y": 0.767}, "4a", 0, 0, 0], ["Te", "4b", 0.5, 0.5, 0.5]], "relaxed_in": "r²SCAN+rVV10", "starting_structure": "one between the relaxed InTe and YTe, both begun in the structure of InTe, which is a measured one from the Crystallography Open Database"}, "values": {"mixing_energy_meV_per_atom": -63.8, "interaction_parameter_eV_per_shared_site": -0.713, "formation_energy_eV_per_atom": -1.338, "density_g_per_cm3": 6.1, "volume_Å3_per_atom": 30.27, "volume_above_vegards_law_percent": 4.1, "mean_nearest_neighbour_distances_Å": {"In–Te": 3.19, "Y–Te": 3.1}}, "ground_state": {"method": "r²SCAN+rVV10", "program": "dft", "energy_above_hull_meV_per_atom": 169}, "notes_on_the_results": {"notes": ["By a learned potential, YTe would distort in this structure and gain 7 meV per atom. Its energy and volume leave that out, while the alloy's cell was free to distort, so the mixing energy may be too low, and the departure from Vegard's law may be the distortion's.", "Among measured and predicted phases the hull is of Y2Te3 (Fddd), Y3Te4 (C2/m) and YIn3 (Pm-3m), and lies 233 meV per atom below the end members in this structure, from which the mixing energy is taken.", "The mixing energy takes the end members on their usual meshes, and would be −63.5 meV per atom with them on the cell's own k-points. In our tests on small cells of metals, the k-points left errors of up to 4 meV per atom in the mixing energy.", "The structure is the supercell's average, in InTe's symmetry, and the atoms lie up to 0.31 Å from its sites. A learned potential took the relaxation's first steps, and DFT finished it."]}, "run_times": {"this_property": ["r²SCAN+rVV10 single point, 3 runs (2 atoms): from 7 s (1,024 k-points, light settings) to 9 s (5×5×5 k-mesh, spin-polarised) on 4 vCPUs (Intel Xeon), summing to 24 s.", "r²SCAN+rVV10 relaxation, 3 runs (2 atoms): from 10 s (12×12×12 k-mesh, spin-polarised, 5 steps) to 20 s (15×15×15 k-mesh, 4 steps) on 4 vCPUs, summing to 43 s.", "r²SCAN+rVV10 single point with band energies (2 atoms, 9×9×9 k-mesh, bands at 132 k-points): 8 s on 4 vCPUs (Intel Xeon).", "r²SCAN+rVV10 single point with density of states (2 atoms, 13×13×13 k-mesh): 8 s on 4 vCPUs (Intel Xeon).", "r²SCAN+rVV10+SOC single point with density of states (2 atoms, 13×13×13 k-mesh): 17 s on 4 vCPUs (Intel Xeon).", "The learned potential PET-MAD, first guess at the structure, which DFT may not use (2 atoms): 13 s on 4 vCPUs (AMD EPYC).", "r²SCAN+rVV10 single point, 7 runs (2 atoms): from 5 s (5×5×5 k-mesh, spin-polarised) to 14 s (1,920 k-points) on 4 vCPUs (AMD EPYC), summing to 55 s.", "r²SCAN+rVV10 single point (60 atoms, 4×4×4 k-mesh): 4.0 min on 16 vCPUs (AMD EPYC).", "r²SCAN+rVV10 relaxation, 4 runs (2 atoms): from 5 s (9×9×9 k-mesh, 2 steps) to 9 s (15×15×15 k-mesh, 3 steps) on 4 vCPUs (AMD EPYC), summing to 28 s.", "r²SCAN+rVV10 relaxation (60 atoms, 3×3×3 k-mesh, 6 steps): 4.7 min on 16 vCPUs (AMD EPYC).", "r²SCAN+rVV10 single point with band energies (2 atoms, 9×9×9 k-mesh, bands at 132 k-points): 5 s on 4 vCPUs (AMD EPYC).", "The learned potential PET-MAD, relaxations of the shaken end members, with the choice of their supercell (60 atoms): 76 s on 4 vCPUs (AMD EPYC).", "icet and the learned potential PET-MAD, search for a special quasirandom structure, and its relaxation to start DFT from (60 atoms): 45 s on 4 vCPUs (AMD EPYC).", "Together these used 2.7 vCPU-hours.", "Of these, the runs added for a random alloy's supercell (methods run: r²SCAN+rVV10, a learned potential) used 2.7 vCPU-hours.", "A calculation may also rest on runs that weren't added for it.", "Its runs, timed or not, include those on its pure end members."]}}